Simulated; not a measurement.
{"step": "C2H2* → CHC* + H*", "face": "CoSi₂(111)", "about": "Part of a network of reactions for the thermal atomic layer deposition of CoSi2 on itself. The slab was cut from the crystal at rev-vdW-DF2's lattice (a = 5.349 Å), and is 10.7 Å thick, with its lowest 50% of atoms held and Si outermost. In rev-vdW-DF2 it had the lowest surface energy of 18 endings of 9 low-index faces that aren't polar, each in its smallest cell, at chemical potentials midway between those of the film's equilibria with its two neighbouring solids. In rev-vdW-DF2's tests of this slab with Cl, CO and an adatom, a finer k-mesh than the energies' moved an energy of adsorption by up to 0.02 eV (1.6%), a wider cell (where the site was the same) by 0.01 eV (1.2%), and more held layers by 0.09 eV (7.5%), where the percentages are of those energies' mean size.", "method": "Plane-wave PAW DFT in our DFT code. rev-vdW-DF2 made the structures and vibrations, from starts that learned potentials proposed, and r²SCAN+rVV10, optB88-vdW and RPBE are single points on those structures. optB88-vdW is close kin to rev-vdW-DF2, so their agreement shows little, and RPBE has no dispersion, so it binds large fragments too weakly. A star marks what is adsorbed. Each fragment is alone in its cell on a clean face, where a film that grows is crowded and rough. Energies are electronic, with no zero-point energy unless they say so. The slab is Co36Si72, with its lowest 54 atoms held, in a cell of 1.12 nm² by 27.5 Å, with a dipole correction. Its k-mesh is 2×2 shifted for structures and 3×3 shifted for energies, which are extrapolated from a Gaussian smearing of 0.2 eV. Each energy had a search for lower electronic states. rev-vdW-DF2's also tested for a magnet, and the other methods have spin only where it found one. Wavenumbers are with the slab held still, so by the reduced mass the stretch of a bond to one of its atoms is too low, by up to about half where that atom is much the lighter. Reactants and products are each at their lowest found, and apart, from runs that aren't among those timed here. Free molecules and solids were relaxed in rev-vdW-DF2 too, in cells and meshes of their own, and each method has one cutoff for them and the slab. Atoms count as bonded within 1.22 times the sum of their covalent radii plus 0.1 Å, and hollows of different stacking aren't told apart.", "search": "The learned potential PET-MAD began 18 scans and 40 guesses with the bonds half made, and refined the lowest, which it also tried at 24 other places. Another learned potential climbed from 32 copies of the lowest tops. DFT tried 4 of the lowest paths, and a lower one may exist. Moves between sites and conformers are taken to be faster than the step. One calculator jumped between all these structures, which is the likely cause of any warning on its trajectory's energy.", "known_errors": ["Against 15 barriers of small molecules on Ru, Rh, Ir and NiAl, derived from measurements (three are those of functionals that match molecular beams, one of them RPBE), the mean absolute error was 0.41 eV (46% of the mean size) in rev-vdW-DF2, 0.50 (55%) in r²SCAN+rVV10, 0.35 (39%) in optB88-vdW and 0.16 (18%) in RPBE. On average rev-vdW-DF2 put the 7 from the gas 0.56 eV (77%) too low, the 5 splittings on the surface 0.29 eV (31%) too low and the 3 recombinations 0.28 eV (22%) too high. In rev-vdW-DF2, 29 differences between them of over 0.2 eV (0.87 on average) were 58% off, and 86% had the right sign. So rev-vdW-DF2 missed our pass mark (0.2 eV and 25%, with differences under 50% off and 85% right in sign). RPBE met it. Trends between faces are barely tested. No measured case had a halogen, a precursor or a large ligand, or was on Mo or a silicide.", "A random 162 steps were searched again on PET-MAD alone, about three times as hard and from another seed. In rev-vdW-DF2 its top was over 0.1 eV lower (about 14% of a typical barrier) in 24, and that much higher in 11. Only 10 of the lower ones were converged saddles that lead to the products, and those were at most 0.5 eV lower.", "As a test of the program alone, VASP made r²SCAN+rVV10 single points on the same structures for 1099 steps of smaller fragments without spin. Its barriers differed from our DFT code's by a mean 0.004 eV (0.6% of their mean size), and by at most 0.03."], "outcome": "The top is a saddle that was converged on DFT's forces, with a negative curvature along its mode. DFT relaxations from its two sides gave the structures before and after it. Those could stop at 0.05 eV/Å, so either may be a shelf and no true minimum.", "top_above_the_reactants_eV": {"rev-vdW-DF2": 1.73, "r²SCAN+rVV10": 1.86, "optB88-vdW": 1.74, "RPBE": 1.78, "range": "0.13 eV, 7% of their mean size (0.13 eV without RPBE)"}, "top_above_the_free_molecule_eV": {"rev-vdW-DF2": -0.76, "r²SCAN+rVV10": -0.97, "optB88-vdW": -0.66, "RPBE": -0.06, "range": "0.91 eV, 149% of their mean size (0.31 eV without RPBE)", "signs": "agree"}, "reaction_energy_eV": {"rev-vdW-DF2": 0.89, "r²SCAN+rVV10": 0.87, "optB88-vdW": 0.92, "RPBE": 0.88, "range": "0.05 eV, 6% of their mean size (0.05 eV without RPBE)", "signs": "agree"}, "rates": {"about": "By transition-state theory, at kT/h over the highest in free energy of the top and the two sides, with no tunnelling, diffusion or count of equivalent paths. Where two fragments meet, a constant is per site, and is to be multiplied by both coverages. The adsorbate's atoms vibrate harmonically on a rigid slab, with imaginary modes and those under 50 cm⁻¹ raised to that, which understates the entropy of what is loosely bound.", "°C": [200, 300, 400], "forward": {"rev-vdW-DF2_zero_point_change_to_the_top_eV": -0.17, "rev-vdW-DF2_prefactor_over_the_top_at_300_°C_per_s": "1.1e+13", "log10_rate_constant_per_s": {"rev-vdW-DF2": [-3.6, -0.6, 1.5], "r²SCAN+rVV10": [-5.0, -1.8, 0.5], "optB88-vdW": [-3.7, -0.7, 1.4], "RPBE": [-4.2, -1.1, 1.0], "range": [1.4, 1.2, 1.0], "range_without_RPBE": [1.4, 1.2, 1.0]}}, "backward": {"rev-vdW-DF2_zero_point_change_to_the_top_eV": -0.03, "rev-vdW-DF2_prefactor_over_the_top_at_300_°C_per_s": "6.0e+12", "log10_rate_constant_per_s": {"rev-vdW-DF2": [4.1, 5.7, 6.7], "r²SCAN+rVV10": [2.5, 4.3, 5.6], "optB88-vdW": [4.3, 5.8, 6.9], "RPBE": [3.4, 5.0, 6.2], "range": [1.8, 1.5, 1.3], "range_without_RPBE": [1.8, 1.5, 1.3]}}, "from_the_gas": {"about": "Of an ideal gas that is trapped at every collision, and then either leaves or takes this step, on 15 sites a nm².", "collisions_per_site_and_s_at_10_Pa": [16000.0, 14000.0, 13000.0], "log10_chance_per_collision": {"rev-vdW-DF2": [0.0, 0.0, 0.0], "r²SCAN+rVV10": [0.0, 0.0, 0.0], "optB88-vdW": [0.0, 0.0, 0.0], "RPBE": [-2.7, -2.9, -3.0], "range": [2.7, 2.9, 3.0], "range_without_RPBE": [0.0, 0.0, 0.0]}}}, "in_rev-vdW-DF2": {"apart": {"C2H2*": "C to 1 Co and 1 Si (×2)", "CHC*": "C to 1 Co and 1 Si (×2)", "H*": "H to 1 Co and 1 Si"}, "along_the_path": {"before": {"eV_against_the_top_on_the_structures_mesh": -1.73, "parting_C1–H2_Å": 1.1, "bonded": "C to 1 Co and 1 Si (×2)"}, "top": {"eV_against_the_top_on_the_structures_mesh": 0.0, "parting_C1–H2_Å": 1.81, "bonded": "C to 1 Co and 1 Si (×2); H to 1 Si"}, "after": {"eV_against_the_top_on_the_structures_mesh": -0.56, "parting_C1–H2_Å": 3.13, "bonded": "C to 1 Co and 1 Si (×2); H to 1 Si"}}, "at_the_top": {"bonds_to_the_slab_Å": {"C1–Si(s)": [1.86], "C1–Co(s)": [1.99], "H2–Si(s)": [1.63], "C3–Si(s)": [1.89], "C3–Co(s)": [2.12]}, "own_bonds_Å": {"C1–C3": 1.37, "C3–H4": 1.1}, "bader_charge_e": -1.88, "bader_charges_e": {"C1": -0.86, "H2": -0.39, "C3": -0.7, "H4": 0.07}, "work_function_eV": {"clean": 5.15, "with_it": 5.04}, "d_band_centre_of_the_bonded_atoms_when_clean_eV": -1.26, "largest_move_of_a_slab_atom_Å": 0.18, "wavenumbers_cm-1": "918i 262 382 412 472 559 801 821 1096 1324 1445 2954", "structure_Å": "C1 0.00 0.00 1.15; H2 1.46 -1.03 1.45; C3 0.65 1.21 1.26; H4 1.58 1.27 1.84; Co(s) 0.56 0.42 -0.71; Si(s) -1.38 -0.76 0.15; Si(s) 2.37 -0.87 0.11; Si(s) 0.44 2.67 0.07"}}, "notes": ["No barrier was sought between the gas and its adsorbed state."], "run_times": ["a search for a fragment's poses with the learned potential PET-MAD (112 atoms): 271 s on 16 vCPUs (AMD EPYC).", "a search for a step's saddles with the learned potential PET-MAD (112 atoms): 749 s on 16 vCPUs (AMD EPYC).", "rev-vdW-DF2 search for a saddle and its ends in our DFT code, with the learned potential PET-MAD choosing the steps, 2 runs (112 atoms): 528 to 951 s each on 16 vCPUs (AMD EPYC).", "rev-vdW-DF2 relaxation of a slab in our DFT code (108 atoms): 32 s on 16 vCPUs (AMD EPYC).", "rev-vdW-DF2 single point on a slab in our DFT code, with a search for lower electronic states, 3 runs (108 to 112 atoms): 19 to 342 s each on 16 vCPUs (AMD EPYC).", "r²SCAN+rVV10 single point on a slab in our DFT code, with a search for lower electronic states, 2 runs (108 to 112 atoms): 115 to 275 s each on 16 vCPUs (AMD EPYC).", "optB88-vdW single point on a slab in our DFT code, with a search for lower electronic states, 2 runs (108 to 112 atoms): 45 to 96 s each on 16 vCPUs (AMD EPYC).", "RPBE single point on a slab in our DFT code, with a search for lower electronic states, 2 runs (108 to 112 atoms): 34 to 70 s each on 16 vCPUs (AMD EPYC).", "searches for saddles and their ends with a learned potential, and not DFT (112 atoms): 18 s on one shared H100.", "rev-vdW-DF2 force constants of an adsorbate by finite differences in our DFT code (112 atoms): 616 s on 16 vCPUs (AMD EPYC)."]}